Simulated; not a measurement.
{"formula": "CaCo2Cl6", "space_group": "C2/m", "property": "band gap", "method": {"name": "HSE06, without phonons or spin–orbit coupling", "program": "dft", "known_error": "In our tests on 44 magnetic insulators of 3d metals, HSE06 missed the measured gap, mostly an edge of absorption, by 0.7 eV on average, and was usually too wide."}, "notes": ["Whether the gap is direct is judged in the zone of the magnetic cell, which is twice as large as the crystal's primitive cell and folds its bands.", "Excitations within a partly filled d shell can absorb light far below this gap.", "The remaining notes are on the crystal's structure and ground state.", "r²SCAN+U+rVV10 can choose the wrong magnetic order, or give one to a crystal that really has none."], "structure": {"cell": {"a": 12.352, "b": 3.859, "c": 9.896, "beta": 93.02}, "sites": [["Ca", "2a", 0, 0, 0], ["Co", "4i", 0.2799, 0, 0.287], ["Cl", "4i", 0.0996, 0, 0.247], ["Cl", "4i", 0.1618, 0, 0.6056], ["Cl", "4i", 0.3605, 0, 0.0784]], "relaxed_in": "r²SCAN+U+rVV10 (U = 2.3 eV on Co)", "starting_structure": "a calculated one from the Alexandria database"}, "values": {"band_gap_eV": 4.49, "gap_type": "direct", "least_direct_gap_eV": 4.49, "sizes_of_the_largest_moments_within_atomic_spheres_μB": {"Co": 2.6}}, "ground_state": {"method": "r²SCAN+U+rVV10", "program": "dft", "energy_above_hull_meV_per_atom": 90, "band_gap_eV": 3.42, "magnetic_order": "antiferromagnetic"}, "run_times": {"this_property": ["HSE06 single point with band energies (18 atoms, 12 k-points, bands at 8 k-points, spin-polarised): 70 s on 16 vCPUs (Intel Xeon)."]}}